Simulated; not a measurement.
{"formula": "CdCON2H4Cl2", "space_group": "P-1", "property": "large polarons", "method": {"name": "r²SCAN+rVV10, by Fröhlich's model and Feynman's solution of it, from the band masses, the Born charges and the vibrations at Γ, with the response to a field in r²SCAN", "program": "dft", "known_error": "In our tests on six simple semiconductors and halides, the electrons' coupling lay within 20% of the value that follows from measurements in five (listed by Devreese, arXiv:cond-mat/0004497) and was half of it in CuCl (whose measured phonon we took from memory), and holes, edges of d or f bands and compounds of Pb, Bi or Po weren't tested."}, "notes": ["Masses are in electron masses, at the polar phonons' energy from each band edge, and α is the Fröhlich coupling. The model leaves out short-range forces, which can trap a carrier whatever its α.", "Here k is in the reciprocal vectors of the cell that is given.", "The remaining notes are on the crystal's structure and ground state.", "The gap in r²SCAN+rVV10 is typically 20 to 30% too narrow, by our tests."], "caution": "Some of these results are doubtful; see the notes after them.", "structure": {"cell": {"a": 3.739, "b": 8.072, "c": 9.648, "alpha": 76.63, "beta": 85.81, "gamma": 83.45}, "sites": [["Cd", "2i", 0.2633, 0.3823, 0.1828], ["C", "2i", 0.3221, 0.9713, 0.3135], ["O", "2i", 0.2145, 0.1228, 0.3245], ["N", "2i", 0.2288, 0.8386, 0.4151], ["N", "2i", 0.4802, 0.0613, 0.8011], ["H", "2i", 0.0828, 0.8579, 0.5041], ["H", "2i", 0.3343, 0.7182, 0.4134], ["H", "2i", 0.3727, 0.182, 0.801], ["H", "2i", 0.3698, 0.964, 0.8697], ["Cl", "2i", 0.19, 0.695, 0.9894], ["Cl", "2i", 0.2933, 0.5015, 0.6816]], "relaxed_in": "r²SCAN+rVV10", "starting_structure": "a measured one from the Crystallography Open Database"}, "values": {"electron_frohlich_coupling": 2.71, "electron_polaron_binding_meV": 109, "electron_polaron_mass_m_e": 1.0, "hole_frohlich_coupling": null, "hole_polaron_binding_meV": null, "hole_polaron_mass_m_e": null, "mean_longitudinal_polar_phonon_meV": 39}, "ground_state": {"method": "r²SCAN+rVV10", "program": "dft", "energy_above_hull_meV_per_atom": 11, "magnetic_order": "none"}, "notes_on_the_results": {"notes": ["ε∞ is 2.86 and ε₀ is 5.83, and 1/ε∞ − 1/ε₀, as a mean over directions, is 0.176. The longitudinal polar modes that screen most lie between 16 and 69 meV. One mean stands for them only roughly.", "Electrons, at Γ: the conductivity mass is 0.58, and α uses ⟨√m⟩² = 0.58. Summed over the polar modes, α is 2.71, and with a mean phonon of 39 meV the length √(ħ/2mω) is 13.0 Å. The polaron is bound by 109 meV, and its mass is 1.0.", "Holes, at the zone-boundary point k = (0.5, 0, 0): the conductivity mass is 6.3, and α uses ⟨√m⟩² = 8.9. Summed over the polar modes, α is 10.84, and with a mean phonon of 38 meV the length √(ħ/2mω) is 3.4 Å. The polaron is bound by 582 meV, and its mass is 5900. With the band's anisotropy, the coupling is taken to add to the polaron's mass as α = 15.56 would in a round band. By direction and band, the masses run from about 2.5 to 28 or more, so one mass stands for them only roughly. The polaron's binding and mass are unsure, since so strongly coupled a carrier may well trap itself and hop, which a large polaron's model doesn't describe. None of these numbers for the holes counts as a value, since in r²SCAN+rVV10 another valley at a point near k = (−0.2, 0.23, 0.49), or a flat stretch of the band, lies within 0.05 eV of their edge, and the model leaves that out."]}, "run_times": {"this_property": ["r²SCAN+rVV10 finite-difference Γ-point phonons with their ground state (22 atoms, 36 k-points): 3.9 min on 16 vCPUs (AMD EPYC).", "r²SCAN DFPT permittivity and Born charges with their ground state (22 atoms, 36 k-points, further k-points of its own for the field's response): 31 s on 16 vCPUs (AMD EPYC).", "r²SCAN+rVV10 single point with band energies, 4 runs (22 atoms, 36 k-points): from 5 s (bands at 15 k-points) to 9 s (bands at 189 k-points) on 16 vCPUs (AMD EPYC), summing to 30 s.", "Together these used 79 vCPU-minutes."]}}